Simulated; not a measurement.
{"formula": "Ca2PuN2", "space_group": "R-3m", "property": "band gap", "method": {"name": "HSE06, without phonons or spin–orbit coupling", "program": "dft", "known_error": "In our tests HSE06 left no gap in two magnets that are measured to have one of about 1 eV or more."}, "notes": ["The calculation keeps the crystal's symmetry, so it could miss a gap that needs orbitals or charges to order, or atoms to pair.", "The remaining notes are on the crystal's structure and ground state.", "A partly filled 5f shell has several states in r²SCAN, and a calculation can end in one that is up to 0.1 eV per atom above the lowest, with another gap and another ranking of the magnetic orders. In our tests, r²SCAN's volumes for metals with moments on plutonium ran from 6% too small to 10% too large.", "The ground state's moments on plutonium are the spins alone, without the orbital moments that spin–orbit coupling brings. The real moments on plutonium, and their order, may be quite different, and in many such metals they vanish.", "DFT can miss strong correlation in the 5f bands of plutonium, so the real states at the Fermi level may be quite different.", "r²SCAN+rVV10 can give a metal moments that are too large, or that the real one lacks, and can choose the wrong order."], "caution": "The crystal's structure or ground state is in some doubt; see the notes after the results.", "structure": {"cell": {"a": 3.528, "c": 27.259}, "sites": [["Ca", "6c", 0, 0, 0.2327], ["Pu", "3a", 0, 0, 0], ["N", "6c", 0, 0, 0.3828]], "relaxed_in": "r²SCAN+rVV10", "starting_structure": "a calculated one from the Alexandria database"}, "values": {"band_gap_eV": 0.0}, "ground_state": {"method": "r²SCAN+rVV10", "program": "dft", "energy_above_hull_meV_per_atom": 13, "band_gap_eV": 0.0, "band_gap_with_spin_orbit_eV": 0.0, "magnetic_order": "antiferromagnetic", "kind_of_order_is_decided_in_this_method": false}, "notes_on_the_results": {"notes": ["The remaining notes are on the crystal's structure and ground state.", "The magnetic order is undecided, since the lowest states are too close to rank with confidence.", "A distortion to a lower symmetry strains the crystal by up to 0.2% and shifts atoms by up to 0.05 Å, which is averaged out in the structure that is given."]}, "run_times": {"this_property": ["HSE06 single point with band energies, 3 runs (10 atoms, 100 k-points, bands at 9 k-points, spin-polarised): 64 min to 3.6 h each on 16 vCPUs (Intel Xeon), summing to 7.9 h.", "PBEsol+U single point, 4 runs (10 atoms, 16 k-points, spin-polarised): 6 to 17 s each on 4 vCPUs (AMD EPYC), summing to 36 s.", "PBEsol+U search for the lowest filling of the orbitals (10 atoms, 16 k-points, spin-polarised, light settings): 27 s on 4 vCPUs (AMD EPYC).", "HSE06 single point with band energies, unfinished (10 atoms, 100 k-points, bands at 9 k-points, spin-polarised): 5.0 h on 16 vCPUs (Intel Xeon).", "Together these used 206 vCPU-hours."]}}